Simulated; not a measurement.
{"formula": "Pd5Bi2Sb2", "space_group": "C2/m", "property": "relaxed structure and formation energy", "method": {"name": "r²SCAN", "program": "dft", "known_error": "On compounds other than oxides and halides in our tests, it missed measured formation enthalpies by 0.06 eV per atom and volumes by 1.6% on average. Its competing phases and elements may have used any of our builds. Put on one zero, their energies agreed within 0.13 meV per atom in nine of ten, but about one magnetic run in fifty ended in another state."}, "notes": ["DFT took every step of the relaxation. No distortion of lower symmetry was looked for, except any that an order of spins or orbitals brings, so the crystal may be unstable against one.", "The values with spin–orbit coupling rest on a further run, with no atom moved. All the others leave it out. In our tests on four compounds of Pb, formation energies lay 0.12 eV per atom below measured enthalpies on average without the coupling, and 0.03 below with it.", "The hull is built from a list of measured and predicted phases of these elements, in the same method. Most of those were relaxed by a learned potential and then loosely by DFT, which in a few left the potential's cell as it was.", "In our tests the cohesive energies of 22 transition metals missed by 0.4 eV per atom on average, and a compound carries its elements' errors in proportion.", "Without spin–orbit coupling, which lowers free atoms of Tl, Pb, Bi and Po, the cohesive energy is too high.", "The states at the Fermi level are averaged over about 0.1 eV.", "A label such as Pd1 counts that element's sites, in the structure's order.", "The formation energy is relative to fcc Pd (ferromagnetic in r²SCAN, unlike the real metal; the moments lower that metal by about 10 meV per Pd atom), rhombohedral Bi and rhombohedral Sb.", "Our list of phases has no other structure of this formula, so none was compared."], "caution": "Some of these results are doubtful; see the notes after them.", "values": {"formation_energy_eV_per_atom": -0.245, "energy_above_hull_meV_per_atom": 134, "cohesive_energy_eV_per_atom": 3.6, "band_gap_eV": 0.0, "states_at_fermi_level_per_eV_per_atom": 0.43, "unenhanced_sommerfeld_coefficient_mJ_per_K2_per_mol_of_atoms": 1.02, "density_g_per_cm3": 11.08, "volume_Å3_per_atom": 19.87, "magnetic_order": "none", "formation_energy_with_spin_orbit_eV_per_atom": -0.213, "band_gap_with_spin_orbit_eV": 0.0, "states_at_fermi_level_with_spin_orbit_per_eV_per_atom": 0.4, "dimensions_of_bonding": 3, "is_polar": false, "nearest_neighbours_Å": {"Pd–Sb": 2.74, "Pd–Bi": 2.79}, "neighbours": {"Pd1": "4 Sb at 2.76 Å, 2 Pd at 3.01 Å and 4 Bi at 3.32 Å", "Pd2": "3 Sb (1 at 2.74 and 2 at 2.80 Å), 4 Pd (2 at 3.00 and 2 at 3.42 Å) and 4 Bi (2 at 3.02 and 2 at 3.28 Å)", "Pd3": "2 Sb at 2.75 Å, 3 Bi (1 at 2.79 and 2 at 2.90 Å) and 5 Pd (2 at 3.00, 1 at 3.01 and 2 at 3.02 Å)", "Bi": "9 Pd at 2.79 to 3.32 Å", "Sb": "7 Pd at 2.74 to 2.80 Å"}, "shortest_distances_of_other_pairs_Å": {"Bi–Bi": 3.42, "Sb–Sb": 3.42, "Bi–Sb": 3.49}, "lowest_mixture_of_other_formulas": [{"formula": "Pd3Bi2Sb", "space_group": "Cmcm", "share_of_atoms": 0.4, "formation_energy_eV_per_atom": -0.345, "structure_is_from": "Alexandria"}, {"formula": "Pd2BiSb", "space_group": "Pbcm", "share_of_atoms": 0.356, "formation_energy_eV_per_atom": -0.368, "structure_is_from": "Alexandria"}, {"formula": "Pd8Sb3", "space_group": "R-3c", "share_of_atoms": 0.244, "formation_energy_eV_per_atom": -0.45, "structure_is_from": "the Materials Project"}], "energy_above_that_mixture_meV_per_atom": 134, "lower_form_from_a_second_start": {"space_group": "C2/m", "cell": {"a": 16.42, "b": 3.61, "c": 7.115, "beta": 118.26}, "sites": [["Pd", "2a", 0, 0, 0], ["Pd", "4i", 0.1942, 0, 0.8111], ["Pd", "4i", 0.196, 0, 0.32], ["Bi", "4i", 0.3974, 0, 0.5363], ["Sb", "4i", 0.3787, 0, 1.015]]}}, "structure": {"cell": {"a": 14.669, "b": 3.42, "c": 8.104, "beta": 118.38}, "sites": [["Pd", "2a", 0, 0, 0], ["Pd", "4i", 0.1365, 0, 0.7389], ["Pd", "4i", 0.2158, 0, 0.3266], ["Bi", "4i", 0.4224, 0, 0.6042], ["Sb", "4i", 0.346, 0, 0.9737]], "relaxed_in": "r²SCAN", "before_relaxation": {"source": "a calculated one from the Alexandria database", "space_group": "C2/m", "cell": {"a": 14.685, "b": 3.428, "c": 8.118, "beta": 117.62}, "sites": [["Pd", "2a", 0, 0, 0], ["Pd", "4i", 0.1304, 0, 0.7354], ["Pd", "4i", 0.2211, 0, 0.3317], ["Bi", "4i", 0.4284, 0, 0.6164], ["Sb", "4i", 0.3422, 0, 0.9675]]}}, "notes_on_the_results": {"notes": ["Started from a learned potential's guess instead, DFT relaxes the crystal into another form, with space group C2/m and 20.64 Å³ per atom, which is 36 meV per atom lower, and which the energy above the hull doesn't count.", "Neighbours in that form: Pd1 has 4 Sb at 2.73 Å, 2 Pd at 2.93 Å and 4 Bi at 3.42 Å. Pd2 has 3 Sb (1 at 2.67 and 2 at 2.76 Å), 2 Bi at 2.85 Å and 4 Pd (2 at 3.00 and 2 at 3.03 Å). Pd3 has 2 Sb at 2.77 Å, 3 Bi (2 at 2.85 and 1 at 2.91 Å) and 5 Pd (1 at 2.93, 2 at 2.94 and 2 at 3.00 Å). Bi has 7 Pd (4 at 2.85, 1 at 2.91 and 2 at 3.42 Å). Sb has 7 Pd at 2.67 to 2.77 Å. The shortest Bi–Sb distance is 3.55 Å, Bi–Bi 3.61 Å and Sb–Sb 3.61 Å.", "The other values and the later notes are of the crystal, and not of that form.", "No lower state came from starting with parallel spins."]}, "run_times": {"relaxation_and_ground_state": ["The learned potential PET-MAD, first guess at the structure, which DFT may not use (9 atoms): 14 s on 4 vCPUs (AMD EPYC).", "r²SCAN single point, 4 runs (9 atoms): from 8 s (200 k-points, light settings) to 10 s (60 k-points, spin-polarised) on 4 vCPUs (AMD EPYC), summing to 36 s.", "r²SCAN single point, 6 runs (9 atoms): from 6 s (200 k-points, spin-polarised, light settings) to 13 s (225 k-points, spin-polarised, light settings) on 16 vCPUs, summing to 58 s.", "r²SCAN relaxation, 4 runs (9 atoms): from 15 s (225 k-points, 7 steps) to 57 s (540 k-points, 5 steps) on 16 vCPUs, summing to 1.8 min.", "r²SCAN relaxation (9 atoms, 80 k-points, 4 steps): 11 s on 4 vCPUs (AMD EPYC).", "r²SCAN single point with band energies (9 atoms, 288 k-points, bands at 347 k-points): 19 s on 16 vCPUs (AMD EPYC).", "r²SCAN single point with density of states (9 atoms, 108 k-points, 864-point k-mesh for the density of states): 9 s on 16 vCPUs (AMD EPYC).", "r²SCAN+SOC single point with density of states (9 atoms, 108 k-points, 864-point k-mesh for the density of states): 35 s on 16 vCPUs (AMD EPYC).", "Together these used 65 vCPU-minutes."]}}